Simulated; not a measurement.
{"material": "amorphous AlYO₃ on GaN", "family": "amorphous insulators on GaN and silicon carbide", "design": {"channel": "GaN", "host": "Y", "guest": "Al", "share": 0.5, "nitrogen": 0}, "what": "one periodic stack of amorphous AlYO₃ and GaN(0001), with two interfaces", "formula": "Al23Ga120Y23H18N120O78", "method": "Quenched from the melt with the learned potential PET-MAD, and partly relaxed in r²SCAN with the channel's inner planes held. The barriers use this stack's line-up, HSE06 edges for the channel, and dielectric-dependent PBE0 edges for the vibrating glass. The channel is two mirrored halves, whose backs are capped with hydrogen and face each other across a gap.", "check_against_measurements": {"summary": "Barriers for holes were compared with 18 photoemission values from three groups, mostly of simple oxides on GaN. A change of insulator within one group's values was 0.63 eV off, against 1.03 eV for predicting no change, but among the metal oxides alone it was hardly better than predicting no change. Barriers for electrons failed the same check (1.6 eV off, no better than no change), and oxynitrides, the interface's own dipole and the other properties are unchecked.", "properties": {"barrier for holes": {"bar": "missed, with an error in a change of 0.63 eV, where 0.5 was allowed and predicting no change gives 1.03", "least_change_taken_as_resolved": "0.65 eV"}}, "failed": {"barrier for electrons": "an error in a change of 1.63 eV, against a bar of 0.50 and 1.60 for predicting no change"}}, "known_limit": "Against 12 measured cases on GaN and SiC, ten of this method's conduction edges were within about 0.8 eV, as often high as low. MgO's was about 3 eV too low, and that of an oxide of Al and Ti 1.5 eV too high. So a change in the barrier for electrons between insulators was no better than predicting none.", "caveats": ["By our own rule, a cell is partly crystallised if its cations' strongest Bragg peak is over half a perfect crystal's. Glassy ones have 0.15 to 0.4 of it, and some lie between.", "The hybrid's gaps of these glasses can miss those of real films by about 2 eV either way. Silica's is 9.9 eV against a measured 8.9 (Afanas'ev and Stesmans, 2000), and MgO's barriers on GaN are 2.3 eV for holes and 0.1 for electrons, against a measured 1.2 and 2.8 (Supardan and colleagues, 2019)."], "against_photoemission": "This very pair wasn't compared. In the check's Al₂O₃ on GaN, the insulator's conduction edge over the channel's valence edge is 0.13 eV above the median of 3 series of measurements (whose values span 0.8 eV), and the barrier for holes is within 0.1 eV of the median of 2 series of measurements (whose values span 0.8 eV). In the check's Al₀.₆₄Ti₀.₃₆O₁.₆₈ on GaN, the insulator's conduction edge over the channel's valence edge is 1.55 eV above one group's measured value, and the barrier for holes is 0.66 eV above one group's measured value. This design may miss by another amount.", "quench_ps": 13.8, "partly_crystallised": false, "strongest_bragg_peak_of_the_cations": 0.156, "barriers_ev": {"electrons": 1.835, "holes": 1.429}, "r2scan_gap_at_one_k_point_ev": 2.159, "largest_force_left_ev_angstrom": 0.039, "structure_from_learned_potential": {"lattice_angstrom": [[9.567, 5.524, 0.0], [-9.567, 5.524, 0.0], [0.0, 0.0, 46.167]], "sites_fractional": [["Ga", 0.0018, 0.5037, 0.6005], ["Ga", 0.1741, 0.8402, 0.608], ["Ga", 0.0033, 0.0024, 0.6084], ["Ga", 0.1743, 0.3366, 0.6061], ["Ga", 0.3382, 0.6712, 0.6071], ["Ga", 0.3368, 0.1715, 0.6108], ["Ga", 0.5039, 0.5101, 0.6082], ["Ga", 0.675, 0.8419, 0.6073], ["Ga", 0.5016, 0.0026, 0.6077], ["Ga", 0.6666, 0.3354, 0.6056], ["Ga", 0.8386, 0.6678, 0.6101], ["Ga", 0.8303, 0.1683, 0.6064], ["N", 0.1703, 0.6704, 0.5938], ["N", 0.3379, 0.0067, 0.594], ["N", 0.1688, 0.1664, 0.5939], ["N", 0.3372, 0.5061, 0.5928], ["N", 0.5061, 0.8384, 0.5935], ["N", 0.5013, 0.3408, 0.5945], ["N", 0.675, 0.673, 0.5948], ["N", 0.8391, 0.0063, 0.5936], ["N", 0.6658, 0.168, 0.5924], ["N", 0.8349, 0.5028, 0.5929], ["N", 0.0033, 0.8344, 0.5946], ["N", 0.0019, 0.3354, 0.594], ["Ga", 0.1691, 0.6692, 0.5507], ["Ga", 0.3344, 0.002, 0.5519], ["Ga", 0.1671, 0.1653, 0.5519], ["Ga", 0.3345, 0.501, 0.5511], ["Ga", 0.5016, 0.8348, 0.5514], ["Ga", 0.4987, 0.3339, 0.552], ["Ga", 0.6678, 0.6673, 0.5521], ["Ga", 0.8343, 0.0001, 0.5514], ["Ga", 0.6658, 0.166, 0.5509], ["Ga", 0.8318, 0.5007, 0.5504], ["Ga", 0.0002, 0.8334, 0.5522], ["Ga", 0.0003, 0.3319, 0.5507], ["N", 0.0, 0.5, 0.5376], ["N", 0.1667, 0.8333, 0.5376], ["N", 0.0, 0.0, 0.5376], ["N", 0.1667, 0.3333, 0.5376], ["N", 0.3333, 0.6667, 0.5376], ["N", 0.3333, 0.1667, 0.5376], ["N", 0.5, 0.5, 0.5376], ["N", 0.6667, 0.8333, 0.5376], ["N", 0.5, 0.0, 0.5376], ["N", 0.6667, 0.3333, 0.5376], ["N", 0.8333, 0.6667, 0.5376], ["N", 0.8333, 0.1667, 0.5376], ["Ga", 0.0, 0.5, 0.4952], ["Ga", 0.1667, 0.8333, 0.4952], ["Ga", 0.0, 0.0, 0.4952], ["Ga", 0.1667, 0.3333, 0.4952], ["Ga", 0.3333, 0.6667, 0.4952], ["Ga", 0.3333, 0.1667, 0.4952], ["Ga", 0.5, 0.5, 0.4952], ["Ga", 0.6667, 0.8333, 0.4952], ["Ga", 0.5, 0.0, 0.4952], ["Ga", 0.6667, 0.3333, 0.4952], ["Ga", 0.8333, 0.6667, 0.4952], ["Ga", 0.8333, 0.1667, 0.4952], ["N", 0.1667, 0.6667, 0.4814], ["N", 0.3333, 1.0, 0.4814], ["N", 0.1667, 0.1667, 0.4814], ["N", 0.3333, 0.5, 0.4814], ["N", 0.5, 0.8333, 0.4814], ["N", 0.5, 0.3333, 0.4814], ["N", 0.6667, 0.6667, 0.4814], ["N", 0.8333, 1.0, 0.4814], ["N", 0.6667, 0.1667, 0.4814], ["N", 0.8333, 0.5, 0.4814], ["N", 0.0, 0.8333, 0.4814], ["N", 1.0, 0.3333, 0.4814], ["Ga", 0.1667, 0.6667, 0.439], ["Ga", 0.3333, 1.0, 0.439], ["Ga", 0.1667, 0.1667, 0.439], ["Ga", 0.3333, 0.5, 0.439], ["Ga", 0.5, 0.8333, 0.439], ["Ga", 0.5, 0.3333, 0.439], ["Ga", 0.6667, 0.6667, 0.439], ["Ga", 0.8333, 1.0, 0.439], ["Ga", 0.6667, 0.1667, 0.439], ["Ga", 0.8333, 0.5, 0.439], ["Ga", 0.0, 0.8333, 0.439], ["Ga", 1.0, 0.3333, 0.439], ["N", 0.0, 0.5, 0.4251], ["N", 0.1667, 0.8333, 0.4251], ["N", 0.0, 0.0, 0.4251], ["N", 0.1667, 0.3333, 0.4251], ["N", 0.3333, 0.6667, 0.4251], ["N", 0.3333, 0.1667, 0.4251], ["N", 0.5, 0.5, 0.4251], ["N", 0.6667, 0.8333, 0.4251], ["N", 0.5, 0.0, 0.4251], ["N", 0.6667, 0.3333, 0.4251], ["N", 0.8333, 0.6667, 0.4251], ["N", 0.8333, 0.1667, 0.4251], ["Ga", 0.0, 0.5, 0.3827], ["Ga", 0.1667, 0.8333, 0.3827], ["Ga", 0.0, 0.0, 0.3827], ["Ga", 0.1667, 0.3333, 0.3827], ["Ga", 0.3333, 0.6667, 0.3827], ["Ga", 0.3333, 0.1667, 0.3827], ["Ga", 0.5, 0.5, 0.3827], ["Ga", 0.6667, 0.8333, 0.3827], ["Ga", 0.5, 0.0, 0.3827], ["Ga", 0.6667, 0.3333, 0.3827], ["Ga", 0.8333, 0.6667, 0.3827], ["Ga", 0.8333, 0.1667, 0.3827], ["N", 0.1667, 0.6667, 0.3689], ["N", 0.3333, 1.0, 0.3689], ["N", 0.1667, 0.1667, 0.3689], ["N", 0.3333, 0.5, 0.3689], ["N", 0.5, 0.8333, 0.3689], ["N", 0.5, 0.3333, 0.3689], ["N", 0.6667, 0.6667, 0.3689], ["N", 0.8333, 1.0, 0.3689], ["N", 0.6667, 0.1667, 0.3689], ["N", 0.8333, 0.5, 0.3689], ["N", 0.0, 0.8333, 0.3689], ["N", 1.0, 0.3333, 0.3689], ["H", 0.3333, 1.0, 0.3468], ["H", 0.1667, 0.1667, 0.3468], ["H", 0.3333, 0.5, 0.3468], ["H", 0.5, 0.8333, 0.3468], ["H", 0.6667, 0.6667, 0.3468], ["H", 0.6667, 0.1667, 0.3468], ["H", 0.8333, 0.5, 0.3468], ["H", 0.0, 0.8333, 0.3468], ["H", 1.0, 0.3333, 0.3468], ["Ga", 0.9993, 0.4969, 0.0005], ["Ga", 0.1697, 0.8339, 0.001], ["Ga", 0.0011, 0.0006, 0.9988], ["Ga", 0.1677, 0.3349, 0.9988], ["Ga", 0.3327, 0.668, 0.0012], ["Ga", 0.3321, 0.1709, 0.9988], ["Ga", 0.5003, 0.5034, 0.0011], ["Ga", 0.6688, 0.8361, 0.9987], ["Ga", 0.4983, 0.9993, 0.0012], ["Ga", 0.6677, 0.3381, 0.0005], ["Ga", 0.8379, 0.6684, 0.0], ["Ga", 0.8375, 0.1709, 0.9988], ["N", 0.165, 0.6665, 0.0142], ["N", 0.3334, 0.0039, 0.0141], ["N", 0.1651, 0.168, 0.0136], ["N", 0.3333, 0.5012, 0.0138], ["N", 0.5021, 0.8347, 0.0144], ["N", 0.4985, 0.3345, 0.0137], ["N", 0.6702, 0.6697, 0.0137], ["N", 0.8355, 0.0028, 0.0128], ["N", 0.6676, 0.1688, 0.0126], ["N", 0.8348, 0.5007, 0.0147], ["N", 0.0028, 0.8346, 0.0135], ["N", 0.0019, 0.3328, 0.0145], ["Ga", 0.1662, 0.6664, 0.0564], ["Ga", 0.3334, 0.001, 0.0563], ["Ga", 0.1663, 0.1669, 0.0557], ["Ga", 0.3328, 0.4996, 0.0562], ["Ga", 0.5009, 0.8335, 0.0563], ["Ga", 0.4994, 0.333, 0.0561], ["Ga", 0.6674, 0.6674, 0.056], ["Ga", 0.8339, 0.0006, 0.0555], ["Ga", 0.6675, 0.1671, 0.0557], ["Ga", 0.8339, 0.5003, 0.0564], ["Ga", 0.0003, 0.8337, 0.056], ["Ga", 0.0004, 0.3329, 0.0562], ["N", 0.0, 0.5, 0.0701], ["N", 0.1667, 0.8333, 0.0701], ["N", 0.0, 0.0, 0.0701], ["N", 0.1667, 0.3333, 0.0701], ["N", 0.3333, 0.6667, 0.0701], ["N", 0.3333, 0.1667, 0.0701], ["N", 0.5, 0.5, 0.0701], ["N", 0.6667, 0.8333, 0.0701], ["N", 0.5, 0.0, 0.0701], ["N", 0.6667, 0.3333, 0.0701], ["N", 0.8333, 0.6667, 0.0701], ["N", 0.8333, 0.1667, 0.0701], ["Ga", 0.0, 0.5, 0.1125], ["Ga", 0.1667, 0.8333, 0.1125], ["Ga", 0.0, 0.0, 0.1125], ["Ga", 0.1667, 0.3333, 0.1125], ["Ga", 0.3333, 0.6667, 0.1125], ["Ga", 0.3333, 0.1667, 0.1125], ["Ga", 0.5, 0.5, 0.1125], ["Ga", 0.6667, 0.8333, 0.1125], ["Ga", 0.5, 0.0, 0.1125], ["Ga", 0.6667, 0.3333, 0.1125], ["Ga", 0.8333, 0.6667, 0.1125], ["Ga", 0.8333, 0.1667, 0.1125], ["N", 0.1667, 0.6667, 0.1264], ["N", 0.3333, 1.0, 0.1264], ["N", 0.1667, 0.1667, 0.1264], ["N", 0.3333, 0.5, 0.1264], ["N", 0.5, 0.8333, 0.1264], ["N", 0.5, 0.3333, 0.1264], ["N", 0.6667, 0.6667, 0.1264], ["N", 0.8333, 1.0, 0.1264], ["N", 0.6667, 0.1667, 0.1264], ["N", 0.8333, 0.5, 0.1264], ["N", 0.0, 0.8333, 0.1264], ["N", 1.0, 0.3333, 0.1264], ["Ga", 0.1667, 0.6667, 0.1688], ["Ga", 0.3333, 1.0, 0.1688], ["Ga", 0.1667, 0.1667, 0.1688], ["Ga", 0.3333, 0.5, 0.1688], ["Ga", 0.5, 0.8333, 0.1688], ["Ga", 0.5, 0.3333, 0.1688], ["Ga", 0.6667, 0.6667, 0.1688], ["Ga", 0.8333, 1.0, 0.1688], ["Ga", 0.6667, 0.1667, 0.1688], ["Ga", 0.8333, 0.5, 0.1688], ["Ga", 0.0, 0.8333, 0.1688], ["Ga", 1.0, 0.3333, 0.1688], ["N", 0.0, 0.5, 0.1826], ["N", 0.1667, 0.8333, 0.1826], ["N", 0.0, 0.0, 0.1826], ["N", 0.1667, 0.3333, 0.1826], ["N", 0.3333, 0.6667, 0.1826], ["N", 0.3333, 0.1667, 0.1826], ["N", 0.5, 0.5, 0.1826], ["N", 0.6667, 0.8333, 0.1826], ["N", 0.5, 0.0, 0.1826], ["N", 0.6667, 0.3333, 0.1826], ["N", 0.8333, 0.6667, 0.1826], ["N", 0.8333, 0.1667, 0.1826], ["Ga", 0.0, 0.5, 0.225], ["Ga", 0.1667, 0.8333, 0.225], ["Ga", 0.0, 0.0, 0.225], ["Ga", 0.1667, 0.3333, 0.225], ["Ga", 0.3333, 0.6667, 0.225], ["Ga", 0.3333, 0.1667, 0.225], ["Ga", 0.5, 0.5, 0.225], ["Ga", 0.6667, 0.8333, 0.225], ["Ga", 0.5, 0.0, 0.225], ["Ga", 0.6667, 0.3333, 0.225], ["Ga", 0.8333, 0.6667, 0.225], ["Ga", 0.8333, 0.1667, 0.225], ["N", 0.1667, 0.6667, 0.2389], ["N", 0.3333, 1.0, 0.2389], ["N", 0.1667, 0.1667, 0.2389], ["N", 0.3333, 0.5, 0.2389], ["N", 0.5, 0.8333, 0.2389], ["N", 0.5, 0.3333, 0.2389], ["N", 0.6667, 0.6667, 0.2389], ["N", 0.8333, 1.0, 0.2389], ["N", 0.6667, 0.1667, 0.2389], ["N", 0.8333, 0.5, 0.2389], ["N", 0.0, 0.8333, 0.2389], ["N", 1.0, 0.3333, 0.2389], ["H", 0.3333, 1.0, 0.261], ["H", 0.1667, 0.1667, 0.261], ["H", 0.3333, 0.5, 0.261], ["H", 0.5, 0.8333, 0.261], ["H", 0.6667, 0.6667, 0.261], ["H", 0.6667, 0.1667, 0.261], ["H", 0.8333, 0.5, 0.261], ["H", 0.0, 0.8333, 0.261], ["H", 1.0, 0.3333, 0.261], ["Y", 0.8575, 0.4918, 0.764], ["O", 0.0001, 0.4887, 0.6775], ["O", 0.497, 0.2084, 0.9078], ["O", 0.4395, 0.9263, 0.7383], ["Y", 0.3587, 0.8519, 0.6771], ["O", 0.4583, 0.1978, 0.8191], ["O", 0.6882, 0.5384, 0.9108], ["O", 0.6635, 0.3574, 0.9601], ["O", 0.0997, 0.5749, 0.8468], ["O", 0.795, 0.029, 0.8532], ["Y", 0.8765, 0.24, 0.8793], ["Al", 0.8372, 0.9532, 0.6709], ["O", 0.7499, 0.3001, 0.8437], ["O", 0.9548, 0.4128, 0.7978], ["Y", 0.2362, 0.2695, 0.9192], ["O", 0.8468, 0.1877, 0.9584], ["Al", 0.0634, 0.5945, 0.708], ["O", 0.8577, 0.6434, 0.6492], ["Al", 0.5703, 0.5103, 0.7345], ["O", 0.4815, 0.9907, 0.9609], ["O", 0.8343, 0.2689, 0.7493], ["O", 0.6385, 0.6593, 0.8493], ["O", 0.0986, 0.7222, 0.9019], ["Al", 0.5177, 0.7064, 0.6618], ["O", 0.6564, 0.1642, 0.7918], ["Al", 0.6655, 0.5127, 0.9493], ["O", 0.6597, 0.2186, 0.6965], ["O", 0.9089, 0.1279, 0.7892], ["O", 0.901, 0.8546, 0.8069], ["O", 0.2999, 0.1606, 0.9594], ["Al", 0.3071, 0.1167, 0.7954], ["O", 0.835, 0.8219, 0.6942], ["Al", 0.5971, 0.159, 0.8277], ["O", 0.292, 0.2617, 0.8731], ["Y", 0.9578, 0.1443, 0.7416], ["Y", 0.2298, 0.8018, 0.7575], ["O", 0.5123, 0.7344, 0.7924], ["O", 0.3684, 0.705, 0.646], ["O", 0.4574, 0.4399, 0.795], ["Al", 0.7407, 0.4564, 0.8414], ["O", 0.6972, 0.6788, 0.7489], ["O", 0.4902, 0.7601, 0.6953], ["O", 0.9987, 0.7061, 0.7762], ["Al", 0.1724, 0.9946, 0.9475], ["O", 0.7418, 0.9407, 0.7399], ["O", 0.343, 0.1942, 0.6495], ["Y", 0.6737, 0.6798, 0.8036], ["O", 0.1902, 0.0161, 0.9098], ["O", 0.8592, 0.6221, 0.8557], ["O", 0.4205, 0.1871, 0.7657], ["Al", 0.5426, 0.3432, 0.7876], ["O", 0.349, 0.5039, 0.9016], ["Al", 0.0087, 0.8723, 0.7779], ["O", 0.3366, 0.6902, 0.9618], ["O", 0.5055, 0.0287, 0.8527], ["Y", 0.2216, 0.6185, 0.8875], ["O", 0.8325, 0.6419, 0.9603], ["Y", 0.5865, 0.8961, 0.872], ["Y", 0.0134, 0.3021, 0.6722], ["Al", 0.8388, 0.236, 0.7875], ["O", 0.6573, 0.7724, 0.9004], ["O", 0.044, 0.4374, 0.9093], ["O", 0.6805, 0.8491, 0.6486], ["O", 0.156, 0.9148, 0.855], ["Y", 0.6424, 0.1643, 0.936], ["O", 0.6328, 0.4033, 0.7521], ["Al", 0.0128, 0.3292, 0.9421], ["O", 0.9057, 0.0987, 0.6944], ["O", 0.1623, 0.7813, 0.705], ["O", 0.1818, 0.3462, 0.7039], ["O", 0.8134, 0.1668, 0.6464], ["Al", 0.2412, 0.4581, 0.7338], ["O", 0.3974, 0.6899, 0.8521], ["Al", 0.3433, 0.8374, 0.9454], ["Y", 0.0679, 0.7335, 0.8271], ["Y", 0.9326, 0.5536, 0.9261], ["O", 0.0109, 0.9783, 0.9588], ["O", 0.2046, 0.1896, 0.8059], ["O", 0.194, 0.8448, 0.6472], ["Y", 0.4936, 0.6728, 0.9335], ["O", 0.7108, 0.4769, 0.8042], ["O", 0.1844, 0.3472, 0.645], ["Al", 0.3631, 0.6795, 0.8146], ["O", 0.5158, 0.5139, 0.9604], ["Al", 0.2716, 0.3604, 0.7919], ["O", 0.0088, 0.1888, 0.914], ["O", 0.6823, 0.3247, 0.6445], ["Al", 0.078, 0.437, 0.8249], ["O", 0.0323, 0.2876, 0.8445], ["O", 0.9968, 0.4717, 0.9614], ["O", 0.1872, 0.9446, 0.7875], ["Al", 0.7509, 0.6935, 0.8807], ["O", 0.1686, 0.3338, 0.7613], ["Y", 0.0186, 0.8186, 0.673], ["O", 0.5641, 0.455, 0.6989], ["O", 0.7764, 0.3527, 0.9043], ["Al", 0.6299, 0.3674, 0.8954], ["Al", 0.0779, 0.8617, 0.8899], ["O", 0.6736, 0.8386, 0.9592], ["O", 0.3966, 0.807, 0.911], ["Al", 0.8159, 0.8366, 0.7311], ["Y", 0.4179, 0.4755, 0.8584], ["O", 0.9007, 0.571, 0.7197], ["Y", 0.7539, 0.462, 0.6824], ["O", 0.1764, 0.58, 0.734], ["O", 0.2573, 0.7387, 0.7995], ["O", 0.9852, 0.9407, 0.746], ["Y", 0.3601, 0.1106, 0.8701], ["O", 0.2554, 0.4852, 0.8139], ["O", 0.1639, 0.3433, 0.959], ["O", 0.4237, 0.5376, 0.7373], ["O", 0.9776, 0.9742, 0.648], ["O", 0.5155, 0.0182, 0.6483], ["Y", 0.3564, 0.3582, 0.6737], ["Y", 0.5907, 0.1585, 0.742], ["Y", 0.5287, 0.7824, 0.7432], ["O", 0.7094, 0.0576, 0.9063], ["O", 0.5814, 0.3957, 0.8613], ["O", 0.1952, 0.8522, 0.9592], ["Y", 0.8387, 0.9636, 0.9264], ["Al", 0.6631, 0.1707, 0.6606], ["O", 0.9104, 0.8362, 0.8942], ["Y", 0.9756, 0.0756, 0.8286], ["O", 0.4994, 0.5479, 0.6477]]}, "structure_after_r2scan": {"lattice_angstrom": [[9.567, 5.524, 0.0], [-9.567, 5.524, 0.0], [0.0, 0.0, 46.167]], "sites_fractional": [["Ga", 0.0002, 0.5014, 0.6015], ["Ga", 0.1721, 0.8379, 0.6085], ["Ga", 0.0009, 0.9991, 0.6089], ["Ga", 0.1718, 0.3338, 0.6065], ["Ga", 0.3358, 0.6682, 0.6072], ["Ga", 0.3347, 0.1688, 0.6109], ["Ga", 0.5016, 0.5069, 0.6084], ["Ga", 0.6725, 0.8388, 0.6077], ["Ga", 0.4989, 0.9991, 0.6081], ["Ga", 0.6644, 0.3321, 0.606], ["Ga", 0.8361, 0.6641, 0.6102], ["Ga", 0.8278, 0.1655, 0.6068], ["N", 0.1685, 0.6682, 0.5939], ["N", 0.3361, 0.004, 0.5943], ["N", 0.1664, 0.1636, 0.5941], ["N", 0.3351, 0.5031, 0.5929], ["N", 0.5041, 0.8359, 0.5936], ["N", 0.4998, 0.3386, 0.5946], ["N", 0.6728, 0.6705, 0.5949], ["N", 0.8369, 0.0035, 0.5939], ["N", 0.6634, 0.1649, 0.5926], ["N", 0.833, 0.4996, 0.5931], ["N", 0.0013, 0.8317, 0.5949], ["N", 0.9995, 0.3329, 0.5942], ["Ga", 0.1686, 0.6687, 0.551], ["Ga", 0.3342, 0.0016, 0.5521], ["Ga", 0.1669, 0.1651, 0.5521], ["Ga", 0.3342, 0.5006, 0.5513], ["Ga", 0.5013, 0.8345, 0.5516], ["Ga", 0.4986, 0.3337, 0.5522], ["Ga", 0.6676, 0.667, 0.5523], ["Ga", 0.8341, 1.0, 0.5517], ["Ga", 0.6655, 0.1657, 0.5511], ["Ga", 0.8318, 0.5004, 0.5508], ["Ga", 0.9999, 0.8331, 0.5524], ["Ga", 1.0, 0.3319, 0.551], ["N", 0.0, 0.5, 0.5376], ["N", 0.1667, 0.8333, 0.5376], ["N", 0.0, 0.0, 0.5376], ["N", 0.1667, 0.3333, 0.5376], ["N", 0.3333, 0.6667, 0.5376], ["N", 0.3333, 0.1667, 0.5376], ["N", 0.5, 0.5, 0.5376], ["N", 0.6667, 0.8333, 0.5376], ["N", 0.5, 0.0, 0.5376], ["N", 0.6667, 0.3333, 0.5376], ["N", 0.8333, 0.6667, 0.5376], ["N", 0.8333, 0.1667, 0.5376], ["Ga", 0.0, 0.5, 0.4952], ["Ga", 0.1667, 0.8333, 0.4952], ["Ga", 0.0, 0.0, 0.4952], ["Ga", 0.1667, 0.3333, 0.4952], ["Ga", 0.3333, 0.6667, 0.4952], ["Ga", 0.3333, 0.1667, 0.4952], ["Ga", 0.5, 0.5, 0.4952], ["Ga", 0.6667, 0.8333, 0.4952], ["Ga", 0.5, 0.0, 0.4952], ["Ga", 0.6667, 0.3333, 0.4952], ["Ga", 0.8333, 0.6667, 0.4952], ["Ga", 0.8333, 0.1667, 0.4952], ["N", 0.1667, 0.6667, 0.4814], ["N", 0.3333, 1.0, 0.4814], ["N", 0.1667, 0.1667, 0.4814], ["N", 0.3333, 0.5, 0.4814], ["N", 0.5, 0.8333, 0.4814], ["N", 0.5, 0.3333, 0.4814], ["N", 0.6667, 0.6667, 0.4814], ["N", 0.8333, 1.0, 0.4814], ["N", 0.6667, 0.1667, 0.4814], ["N", 0.8333, 0.5, 0.4814], ["N", 0.0, 0.8333, 0.4814], ["N", 1.0, 0.3333, 0.4814], ["Ga", 0.1667, 0.6667, 0.439], ["Ga", 0.3333, 1.0, 0.439], ["Ga", 0.1667, 0.1667, 0.439], ["Ga", 0.3333, 0.5, 0.439], ["Ga", 0.5, 0.8333, 0.439], ["Ga", 0.5, 0.3333, 0.439], ["Ga", 0.6667, 0.6667, 0.439], ["Ga", 0.8333, 1.0, 0.439], ["Ga", 0.6667, 0.1667, 0.439], ["Ga", 0.8333, 0.5, 0.439], ["Ga", 0.0, 0.8333, 0.439], ["Ga", 1.0, 0.3333, 0.439], ["N", 0.0, 0.5, 0.4251], ["N", 0.1667, 0.8333, 0.4251], ["N", 0.0, 0.0, 0.4251], ["N", 0.1667, 0.3333, 0.4251], ["N", 0.3333, 0.6667, 0.4251], ["N", 0.3333, 0.1667, 0.4251], ["N", 0.5, 0.5, 0.4251], ["N", 0.6667, 0.8333, 0.4251], ["N", 0.5, 0.0, 0.4251], ["N", 0.6667, 0.3333, 0.4251], ["N", 0.8333, 0.6667, 0.4251], ["N", 0.8333, 0.1667, 0.4251], ["Ga", 0.0, 0.5, 0.3827], ["Ga", 0.1667, 0.8333, 0.3827], ["Ga", 0.0, 0.0, 0.3827], ["Ga", 0.1667, 0.3333, 0.3827], ["Ga", 0.3333, 0.6667, 0.3827], ["Ga", 0.3333, 0.1667, 0.3827], ["Ga", 0.5, 0.5, 0.3827], ["Ga", 0.6667, 0.8333, 0.3827], ["Ga", 0.5, 0.0, 0.3827], ["Ga", 0.6667, 0.3333, 0.3827], ["Ga", 0.8333, 0.6667, 0.3827], ["Ga", 0.8333, 0.1667, 0.3827], ["N", 0.1667, 0.6667, 0.3689], ["N", 0.3333, 1.0, 0.3689], ["N", 0.1667, 0.1667, 0.3689], ["N", 0.3333, 0.5, 0.3689], ["N", 0.5, 0.8333, 0.3689], ["N", 0.5, 0.3333, 0.3689], ["N", 0.6667, 0.6667, 0.3689], ["N", 0.8333, 1.0, 0.3689], ["N", 0.6667, 0.1667, 0.3689], ["N", 0.8333, 0.5, 0.3689], ["N", 0.0, 0.8333, 0.3689], ["N", 1.0, 0.3333, 0.3689], ["H", 0.3333, 1.0, 0.3468], ["H", 0.1667, 0.1667, 0.3468], ["H", 0.3333, 0.5, 0.3468], ["H", 0.5, 0.8333, 0.3468], ["H", 0.6667, 0.6667, 0.3468], ["H", 0.6667, 0.1667, 0.3468], ["H", 0.8333, 0.5, 0.3468], ["H", 0.0, 0.8333, 0.3468], ["H", 1.0, 0.3333, 0.3468], ["Ga", 0.9971, 0.4944, 0.0003], ["Ga", 0.1673, 0.8311, 0.0012], ["Ga", 0.9987, 0.9981, 0.9989], ["Ga", 0.1648, 0.3321, 0.9989], ["Ga", 0.3307, 0.6652, 0.0016], ["Ga", 0.3294, 0.1677, 0.9988], ["Ga", 0.4981, 0.5004, 0.0014], ["Ga", 0.6662, 0.8329, 0.9987], ["Ga", 0.4953, 0.9956, 0.0013], ["Ga", 0.6657, 0.3352, 0.0006], ["Ga", 0.8355, 0.6655, 0.9998], ["Ga", 0.8349, 0.1682, 0.9989], ["N", 0.1629, 0.6639, 0.0143], ["N", 0.3313, 0.0013, 0.0142], ["N", 0.1632, 0.1657, 0.0137], ["N", 0.3311, 0.4983, 0.0139], ["N", 0.5003, 0.8321, 0.0146], ["N", 0.4964, 0.3316, 0.0138], ["N", 0.6684, 0.6672, 0.0138], ["N", 0.8334, 0.0002, 0.0128], ["N", 0.665, 0.1658, 0.0127], ["N", 0.833, 0.4984, 0.0146], ["N", 0.0005, 0.832, 0.0135], ["N", 0.9997, 0.3306, 0.0145], ["Ga", 0.1657, 0.6661, 0.0564], ["Ga", 0.3331, 0.0008, 0.0563], ["Ga", 0.166, 0.1667, 0.0557], ["Ga", 0.3325, 0.4992, 0.0562], ["Ga", 0.5008, 0.8333, 0.0564], ["Ga", 0.499, 0.3325, 0.0561], ["Ga", 0.6674, 0.6673, 0.0559], ["Ga", 0.8336, 0.0002, 0.0554], ["Ga", 0.667, 0.1668, 0.0557], ["Ga", 0.8336, 0.5001, 0.0563], ["Ga", 0.9998, 0.8332, 0.056], ["Ga", 0.0002, 0.3328, 0.0561], ["N", 0.0, 0.5, 0.0701], ["N", 0.1667, 0.8333, 0.0701], ["N", 0.0, 0.0, 0.0701], ["N", 0.1667, 0.3333, 0.0701], ["N", 0.3333, 0.6667, 0.0701], ["N", 0.3333, 0.1667, 0.0701], ["N", 0.5, 0.5, 0.0701], ["N", 0.6667, 0.8333, 0.0701], ["N", 0.5, 0.0, 0.0701], ["N", 0.6667, 0.3333, 0.0701], ["N", 0.8333, 0.6667, 0.0701], ["N", 0.8333, 0.1667, 0.0701], ["Ga", 0.0, 0.5, 0.1125], ["Ga", 0.1667, 0.8333, 0.1125], ["Ga", 0.0, 0.0, 0.1125], ["Ga", 0.1667, 0.3333, 0.1125], ["Ga", 0.3333, 0.6667, 0.1125], ["Ga", 0.3333, 0.1667, 0.1125], ["Ga", 0.5, 0.5, 0.1125], ["Ga", 0.6667, 0.8333, 0.1125], ["Ga", 0.5, 0.0, 0.1125], ["Ga", 0.6667, 0.3333, 0.1125], ["Ga", 0.8333, 0.6667, 0.1125], ["Ga", 0.8333, 0.1667, 0.1125], ["N", 0.1667, 0.6667, 0.1264], ["N", 0.3333, 1.0, 0.1264], ["N", 0.1667, 0.1667, 0.1264], ["N", 0.3333, 0.5, 0.1264], ["N", 0.5, 0.8333, 0.1264], ["N", 0.5, 0.3333, 0.1264], ["N", 0.6667, 0.6667, 0.1264], ["N", 0.8333, 1.0, 0.1264], ["N", 0.6667, 0.1667, 0.1264], ["N", 0.8333, 0.5, 0.1264], ["N", 0.0, 0.8333, 0.1264], ["N", 1.0, 0.3333, 0.1264], ["Ga", 0.1667, 0.6667, 0.1688], ["Ga", 0.3333, 1.0, 0.1688], ["Ga", 0.1667, 0.1667, 0.1688], ["Ga", 0.3333, 0.5, 0.1688], ["Ga", 0.5, 0.8333, 0.1688], ["Ga", 0.5, 0.3333, 0.1688], ["Ga", 0.6667, 0.6667, 0.1688], ["Ga", 0.8333, 1.0, 0.1688], ["Ga", 0.6667, 0.1667, 0.1688], ["Ga", 0.8333, 0.5, 0.1688], ["Ga", 0.0, 0.8333, 0.1688], ["Ga", 1.0, 0.3333, 0.1688], ["N", 0.0, 0.5, 0.1826], ["N", 0.1667, 0.8333, 0.1826], ["N", 0.0, 0.0, 0.1826], ["N", 0.1667, 0.3333, 0.1826], ["N", 0.3333, 0.6667, 0.1826], ["N", 0.3333, 0.1667, 0.1826], ["N", 0.5, 0.5, 0.1826], ["N", 0.6667, 0.8333, 0.1826], ["N", 0.5, 0.0, 0.1826], ["N", 0.6667, 0.3333, 0.1826], ["N", 0.8333, 0.6667, 0.1826], ["N", 0.8333, 0.1667, 0.1826], ["Ga", 0.0, 0.5, 0.225], ["Ga", 0.1667, 0.8333, 0.225], ["Ga", 0.0, 0.0, 0.225], ["Ga", 0.1667, 0.3333, 0.225], ["Ga", 0.3333, 0.6667, 0.225], ["Ga", 0.3333, 0.1667, 0.225], ["Ga", 0.5, 0.5, 0.225], ["Ga", 0.6667, 0.8333, 0.225], ["Ga", 0.5, 0.0, 0.225], ["Ga", 0.6667, 0.3333, 0.225], ["Ga", 0.8333, 0.6667, 0.225], ["Ga", 0.8333, 0.1667, 0.225], ["N", 0.1667, 0.6667, 0.2389], ["N", 0.3333, 1.0, 0.2389], ["N", 0.1667, 0.1667, 0.2389], ["N", 0.3333, 0.5, 0.2389], ["N", 0.5, 0.8333, 0.2389], ["N", 0.5, 0.3333, 0.2389], ["N", 0.6667, 0.6667, 0.2389], ["N", 0.8333, 1.0, 0.2389], ["N", 0.6667, 0.1667, 0.2389], ["N", 0.8333, 0.5, 0.2389], ["N", 0.0, 0.8333, 0.2389], ["N", 1.0, 0.3333, 0.2389], ["H", 0.3333, 1.0, 0.261], ["H", 0.1667, 0.1667, 0.261], ["H", 0.3333, 0.5, 0.261], ["H", 0.5, 0.8333, 0.261], ["H", 0.6667, 0.6667, 0.261], ["H", 0.6667, 0.1667, 0.261], ["H", 0.8333, 0.5, 0.261], ["H", 0.0, 0.8333, 0.261], ["H", 1.0, 0.3333, 0.261], ["Y", 0.8424, 0.4758, 0.7645], ["O", 0.99, 0.4761, 0.6777], ["O", 0.4842, 0.1947, 0.9085], ["O", 0.4247, 0.9113, 0.7378], ["Y", 0.3513, 0.8421, 0.6781], ["O", 0.4423, 0.1815, 0.8196], ["O", 0.6768, 0.5256, 0.9108], ["O", 0.6578, 0.3507, 0.9602], ["O", 0.0859, 0.5603, 0.8472], ["O", 0.7823, 0.0142, 0.854], ["Y", 0.8642, 0.2262, 0.8796], ["Al", 0.8295, 0.9423, 0.6714], ["O", 0.7346, 0.2838, 0.844], ["O", 0.9385, 0.3968, 0.7983], ["Y", 0.2262, 0.2596, 0.9193], ["O", 0.8399, 0.1827, 0.9586], ["Al", 0.0529, 0.5808, 0.7082], ["O", 0.8521, 0.6356, 0.6492], ["Al", 0.558, 0.4967, 0.735], ["O", 0.4756, 0.9812, 0.9612], ["O", 0.8178, 0.2515, 0.7501], ["O", 0.626, 0.6443, 0.8497], ["O", 0.0909, 0.7125, 0.9022], ["Al", 0.5118, 0.699, 0.6619], ["O", 0.6395, 0.1473, 0.7923], ["Al", 0.6588, 0.5054, 0.9495], ["O", 0.6491, 0.2086, 0.697], ["O", 0.8916, 0.1109, 0.7899], ["O", 0.8873, 0.839, 0.8078], ["O", 0.294, 0.1531, 0.9595], ["Al", 0.2911, 0.1006, 0.7959], ["O", 0.8256, 0.8093, 0.6945], ["Al", 0.5816, 0.1432, 0.8282], ["O", 0.2793, 0.2495, 0.8735], ["Y", 0.9415, 0.1284, 0.7426], ["Y", 0.2152, 0.7876, 0.7579], ["O", 0.4998, 0.7192, 0.7928], ["O", 0.3635, 0.6987, 0.6461], ["O", 0.4413, 0.4232, 0.7965], ["Al", 0.7267, 0.4409, 0.8419], ["O", 0.6851, 0.6644, 0.7493], ["O", 0.4812, 0.7467, 0.6958], ["O", 0.9832, 0.6896, 0.777], ["Al", 0.1659, 0.9872, 0.9477], ["O", 0.7277, 0.9246, 0.7401], ["O", 0.339, 0.1892, 0.6496], ["Y", 0.6603, 0.664, 0.8041], ["O", 0.1802, 0.0051, 0.91], ["O", 0.8454, 0.6061, 0.8565], ["O", 0.4045, 0.1702, 0.7663], ["Al", 0.5267, 0.3271, 0.7884], ["O", 0.3389, 0.4924, 0.9018], ["Al", 0.9933, 0.8557, 0.7786], ["O", 0.3317, 0.6833, 0.9623], ["O", 0.4918, 0.0141, 0.8535], ["Y", 0.2116, 0.6068, 0.8875], ["O", 0.8261, 0.6352, 0.9601], ["Y", 0.5738, 0.8823, 0.8724], ["Y", 0.0059, 0.2909, 0.6728], ["Al", 0.8221, 0.2195, 0.7883], ["O", 0.6479, 0.7603, 0.9005], ["O", 0.0325, 0.4264, 0.9092], ["O", 0.6744, 0.8422, 0.6489], ["O", 0.1435, 0.9027, 0.8553], ["Y", 0.6343, 0.1543, 0.9362], ["O", 0.6167, 0.3882, 0.7529], ["Al", 0.0048, 0.3214, 0.9421], ["O", 0.8961, 0.0865, 0.695], ["O", 0.1509, 0.7675, 0.7049], ["O", 0.1746, 0.3362, 0.7039], ["O", 0.8067, 0.1614, 0.6467], ["Al", 0.2287, 0.4436, 0.7344], ["O", 0.3853, 0.6763, 0.8522], ["Al", 0.3366, 0.8288, 0.9456], ["Y", 0.0549, 0.7197, 0.8275], ["Y", 0.922, 0.5424, 0.9255], ["O", 0.0054, 0.9729, 0.9589], ["O", 0.1889, 0.1738, 0.8063], ["O", 0.1883, 0.8387, 0.6477], ["Y", 0.4852, 0.6628, 0.9335], ["O", 0.6952, 0.4604, 0.8048], ["O", 0.1779, 0.3403, 0.6453], ["Al", 0.3495, 0.6643, 0.8146], ["O", 0.5103, 0.5077, 0.9608], ["Al", 0.256, 0.3449, 0.7924], ["O", 0.9987, 0.1791, 0.9143], ["O", 0.6737, 0.3167, 0.6449], ["Al", 0.063, 0.4228, 0.8251], ["O", 0.0173, 0.2728, 0.8445], ["O", 0.9905, 0.4663, 0.9613], ["O", 0.1718, 0.9277, 0.7884], ["Al", 0.7402, 0.6799, 0.8809], ["O", 0.1535, 0.3187, 0.7617], ["Y", 0.0115, 0.8088, 0.6735], ["O", 0.5551, 0.4453, 0.6993], ["O", 0.764, 0.3394, 0.9042], ["Al", 0.6167, 0.3534, 0.8959], ["Al", 0.068, 0.8506, 0.8902], ["O", 0.6668, 0.8308, 0.9592], ["O", 0.3879, 0.796, 0.9112], ["Al", 0.8031, 0.8218, 0.7314], ["Y", 0.4056, 0.462, 0.8583], ["O", 0.8902, 0.5558, 0.7203], ["Y", 0.7451, 0.4534, 0.6827], ["O", 0.1657, 0.5667, 0.7344], ["O", 0.2442, 0.7238, 0.7995], ["O", 0.9707, 0.9252, 0.7468], ["Y", 0.3482, 0.0992, 0.8704], ["O", 0.2398, 0.4707, 0.8141], ["O", 0.156, 0.3354, 0.9591], ["O", 0.4112, 0.5229, 0.7383], ["O", 0.9711, 0.9663, 0.6485], ["O", 0.5087, 0.0096, 0.6487], ["Y", 0.3491, 0.351, 0.6742], ["Y", 0.5758, 0.1432, 0.7423], ["Y", 0.5149, 0.7675, 0.7437], ["O", 0.6988, 0.0449, 0.9068], ["O", 0.5674, 0.3794, 0.8618], ["O", 0.1906, 0.8464, 0.9594], ["Y", 0.8301, 0.953, 0.9262], ["Al", 0.655, 0.1629, 0.6611], ["O", 0.8996, 0.8219, 0.8948], ["Y", 0.9617, 0.0603, 0.8291], ["O", 0.4943, 0.5412, 0.6479]]}, "definitions": "The barrier for holes is the channel's valence edge less the insulator's, and that for electrons is the insulator's conduction edge less the channel's. By our own rule, the glass's valence edge passes over one filled level for every 20 anions, which in oxides usually puts it 0.2 to 0.7 eV under the highest, and with nitrogen can put it further. Its conduction edge passes over up to as many empty levels that are spread over fewer than ten atoms.", "run_times": ["r²SCAN and HSE06 on the channel's crystal (4 atoms): 11 s on 16 vCPUs (Intel Xeon).", "melt, quench and vibrations of the glass with PET-MAD, 6 runs (110 atoms): 1,494 to 2,301 s each on 4 vCPUs (AMD EPYC).", "r²SCAN relaxation of the glass in the DFT code, 6 runs (110 atoms): 90 to 662 s each on 16 vCPUs (AMD EPYC, Intel Xeon).", "levels of the glass in the DFT code, once with HSE06 and twice with dielectric-dependent PBE0, 6 runs (110 atoms): 173 to 328 s each on 16 vCPUs (AMD EPYC, Intel Xeon).", "melt and quench of the insulator on the channel with PET-MAD, 10 runs (292 atoms): 1,172 to 1,667 s each on 16 vCPUs (AMD EPYC).", "r²SCAN relaxation of the stack in the DFT code, 10 runs (382 atoms): 294 to 657 s each on 16 vCPUs (AMD EPYC, Intel Xeon)."]}